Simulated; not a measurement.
{"formula": "AgCuSbO4", "space_group": "Imma", "property": "lattice thermal conductivity", "of": {"temperature_K": 600}, "method": {"name": "the phonons' Boltzmann equation by relaxation times, with three-phonon and isotope scattering but none by spins, and wave-like tunnelling between branches, on forces from r²SCAN", "program": "The DFT code and phono3py 4.13, with our own scripts for the force constants", "known_error": "In our tests near 300 K, some in PBEsol, crystals that were too anharmonic for this method or had imaginary modes came out at 0.3 to 4 times the measured value."}, "notes": ["The crystal is taken as perfectly ordered, and any mixing of its elements on one kind of site, as in a solid solution, would usually lower the conductivity, and greatly if their masses differ widely.", "The forces are those of the ferromagnetic state that was calculated, at 0 K. Heat that the spins carry is left out, and so is their scattering of phonons. That scattering would lower the lattice's part, above all where the spins are disordered. In our test at 300 K, MnF₂, MnO and MnTe, and NiO and Fe₂O₃ with a U, came out at 0.7 to 1.4 times their measured conductivities, but Cr₂O₃ at 3.4 times.", "Wavevectors q are in the reciprocal axes of the conventional cell.", "The values leave out spin–orbit coupling.", "The remaining notes are on the crystal's structure and ground state.", "r²SCAN binds monovalent Cu in oxides too weakly against divalent Cu and the metal, by about 0.1 eV for each Cu atom in our test against measurement. So it makes Cu₂O unstable against CuO and Cu, though the real one is stable.", "r²SCAN can choose the wrong magnetic order, or give one to a crystal that really has none."], "caution": "Some of these results are doubtful; see the notes after them.", "values": {"conductivity_W_per_m_K": null}, "structure": {"cell": {"a": 5.669, "b": 6.165, "c": 10.262}, "sites": [["Ag", "4e", 0, 0.25, 0.6768], ["Cu", "4c", 0.25, 0.25, 0.25], ["Sb", "4a", 0, 0, 0], ["O", "8h", 0, 0.0438, 0.1942], ["O", "8i", 0.2293, 0.25, 0.9907]], "relaxed_in": "r²SCAN", "starting_structure": "a calculated one from the Alexandria database"}, "ground_state": {"method": "r²SCAN", "program": "dft", "energy_above_hull_meV_per_atom": 59, "magnetic_order": "ferromagnetic", "kind_of_order_is_decided_in_this_method": false}, "notes_on_the_results": {"notes": ["The conductivity isn't settled, since the fitted force constants give imaginary phonons, among them one of 10i cm⁻¹ at q = (0, 0, 1/3) (in the Brillouin zone of Imma), moving the atoms mostly along a, with 38% of its kinetic energy on Ag, 27% on Sb, 18% on Cu and 18% on O, which may be the fit's error or a real instability.", "With the imaginary modes simply left out, phono3py gives 2.0 W/(m K) at 600 K, as a mean over directions, with principal values from 1.3 to 2.9. That is by relaxation times and tunnelling, and without four-phonon scattering. It may be far off, and counts as no value. In our test in DFT, five real crystals with modes of up to 110i cm⁻¹ came out at 0.3 to 1.9 times their measured conductivities.", "A separate calculation of its harmonic spectrum, by frozen waves, found no imaginary mode at its own wavevectors.", "The remaining notes are on the crystal's structure and ground state.", "The magnetic order is undecided, since the lowest states are too close to rank with confidence.", "The gap depends on the order: in r²SCAN and on the same k-points, another state, with opposed spins and no net moment, has a gap that is 0.07 eV wider.", "Without a U, the gap in r²SCAN of a compound with moments on an open d shell can be several times too narrow."]}, "run_times": {"this_property": ["Drawing of randomly displaced supercells: 3 s on 4 vCPUs (Intel Xeon).", "r²SCAN single point, 104 runs (spin-polarised): from 10 s (42 atoms, 12 k-points) to 90 s (70 atoms, 16 k-points) on 16 vCPUs, summing to 52 min.", "PBEsol+U single point, 6 runs (14 atoms, spin-polarised): from 5 s (32 k-points, light settings) to 22 s (240 k-points) on 4 vCPUs (Intel Xeon), summing to 77 s.", "PBEsol+U search for the lowest filling of the orbitals, 2 runs (14 atoms, 16 k-points, spin-polarised, light settings): 5 to 38 s each on 4 vCPUs (Intel Xeon).", "PBEsol+U relaxation (14 atoms, 5×5×5 k-mesh, spin-polarised, 7 steps): 17 s on 16 vCPUs (Intel Xeon).", "PBEsol+U single point with band energies (14 atoms, 240 k-points, bands at 142 k-points, spin-polarised): 14 s on 16 vCPUs (Intel Xeon).", "PBEsol+U single point with band energies (14 atoms, 240 k-points, bands at 11 k-points, spin-polarised): 15 s on 4 vCPUs (Intel Xeon).", "phono3py, harmonic phonons, after a fit of force constants to given forces (14 atoms, 630 q-points): 64 s on 16 vCPUs (AMD EPYC).", "phono3py, phonon Boltzmann transport by relaxation times with three-phonon scattering, after a fit of force constants to given forces (14 atoms, 630 q-points): 3.0 min on 16 vCPUs (AMD EPYC).", "Together these used 15 vCPU-hours."]}}